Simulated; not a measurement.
{"formula": "PdCu4Al2", "space_group": "I4/mmm", "property": "relaxed structure and formation energy", "method": {"name": "r²SCAN", "program": "dft", "known_error": "On alloys and other crystals with few anions or none in our tests, it missed measured formation enthalpies by 0.05 eV per atom and volumes by 1.5% on average. Its competing phases and elements may have used any of our builds. Put on one zero, their energies agreed within 0.13 meV per atom in nine of ten, but about one magnetic run in fifty ended in another state."}, "notes": ["The hull is built from a list of measured and predicted phases of these elements, in the same method. Most of those were relaxed by a learned potential and then loosely by DFT, which in a few left the potential's cell as it was.", "In our tests the cohesive energies of 22 transition metals missed by 0.4 eV per atom on average, and a compound carries its elements' errors in proportion.", "The states at the Fermi level are averaged over about 0.1 eV.", "A label such as Cu1 counts that element's sites, in the structure's order.", "The formation energy is relative to fcc Pd (ferromagnetic in r²SCAN, unlike the real metal; the moments lower that metal by about 10 meV per Pd atom), fcc Cu and fcc Al.", "Our list of phases has no other structure of this formula, so none was compared."], "values": {"formation_energy_eV_per_atom": -0.333, "energy_above_hull_meV_per_atom": 48, "cohesive_energy_eV_per_atom": 4.17, "band_gap_eV": 0.0, "states_at_fermi_level_per_eV_per_atom": 0.29, "unenhanced_sommerfeld_coefficient_mJ_per_K2_per_mol_of_atoms": 0.69, "density_g_per_cm3": 7.78, "volume_Å3_per_atom": 12.64, "magnetic_order": "none", "dimensions_of_bonding": 3, "is_polar": false, "nearest_neighbours_Å": {"Cu–Cu": 2.49, "Cu–Al": 2.53, "Pd–Al": 2.63}, "neighbours": {"Pd": "8 Al at 2.63 Å, 2 Cu at 2.93 Å and 4 Pd at 3.01 Å", "Cu1": "5 Cu (4 at 2.49 and 1 at 2.62 Å), 4 Al at 2.53 Å and 1 Pd at 2.93 Å", "Cu2": "9 Cu (4 at 2.49, 4 at 2.50 and 1 at 2.62 Å) and 1 Al at 2.68 Å", "Al": "5 Cu (4 at 2.53 and 1 at 2.68 Å), 4 Pd at 2.63 Å and 4 Al at 3.01 Å"}, "lowest_mixture_of_other_formulas": [{"formula": "Cu10Al3", "space_group": "P6_3/m", "share_of_atoms": 0.371, "formation_energy_eV_per_atom": -0.188, "structure_is_by_analogy": true}, {"formula": "Cu5Al", "space_group": "P-62m", "share_of_atoms": 0.343, "formation_energy_eV_per_atom": -0.137, "structure_is_from": "Alexandria"}, {"formula": "PdAl", "space_group": "P2_13", "share_of_atoms": 0.286, "formation_energy_eV_per_atom": -0.926, "structure_is_from": "the Materials Project"}], "energy_above_that_mixture_meV_per_atom": 48}, "structure": {"cell": {"a": 3.006, "c": 19.586}, "sites": [["Pd", "2a", 0, 0, 0], ["Cu", "4e", 0, 0, 0.1497], ["Cu", "4e", 0, 0, 0.2836], ["Al", "4e", 0, 0, 0.4207]], "relaxed_in": "r²SCAN", "before_relaxation": {"source": "a calculated one from the Alexandria database", "space_group": "Immm", "cell": {"a": 2.83, "b": 3.383, "c": 19.148}, "sites": [["Pd", "2a", 0, 0, 0], ["Cu", "4i", 0, 0, 0.1482], ["Cu", "4i", 0, 0, 0.284], ["Al", "4i", 0, 0, 0.421]]}}, "notes_on_the_results": {"notes": ["DFT reaches this structure both by itself and after a learned potential has taken the relaxation's first steps. No distortion of lower symmetry was looked for, except any that an order of spins or orbitals brings, so the crystal may be unstable against one.", "The crystal's relaxation began in space group Immm with 7 atoms in the primitive cell, and ended within 0.03 Å of the higher symmetry of space group I4/mmm.", "No lower state came from starting with parallel spins."]}, "run_times": {"relaxation_and_ground_state": ["The learned potential PET-MAD, first guess at the structure, which DFT may not use (7 atoms): 15 s on 4 vCPUs (AMD EPYC).", "r²SCAN single point, 5 runs (7 atoms): from 12 s (120 k-points, spin-polarised) to 21 s (400 k-points, spin-polarised, light settings) on 4 vCPUs (Intel Xeon), summing to 77 s.", "r²SCAN relaxation, 2 runs (7 atoms): 9 s (560 k-points, 12 steps) and 9 s (1,040 k-points, 7 steps) on 16 vCPUs (AMD EPYC).", "r²SCAN relaxation, 2 runs (7 atoms): 20 s (160 k-points, 11 steps) and 28 s (192 k-points, 6 steps) on 4 vCPUs (Intel Xeon).", "r²SCAN single point with band energies (7 atoms, 484 k-points, bands at 398 k-points): 5 s on 16 vCPUs (AMD EPYC).", "Together these used 15 vCPU-minutes."]}}